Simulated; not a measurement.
{"formula": "CsKMn2Br6", "space_group": "C2/c", "property": "Bader charges", "method": {"name": "r²SCAN+U+rVV10 (U = 1.7 eV on Mn), with Bader's analysis of the density", "program": "our DFT code", "known_error": "In our tests on over 100 crystals, our DFT code's and VASP's mean charges of an element differed by 0.01 e in the median, and by about 0.3 e at most, in perchlorates, where our DFT code's match a calculation with all the electrons."}, "notes": ["A Bader charge is not an oxidation state: in a salt it's usually smaller, and in an alloy it also counts how the atoms share the space.", "Our own script averages the atoms' charges, and gives any maximum of the density on a bond between two like atoms of a non-metal or metalloid to those atoms.", "The remaining notes are on the crystal's structure and ground state.", "In our tests on five chlorides and bromides, the gap in r²SCAN with a U was up to 1.5 eV too narrow.", "r²SCAN+U+rVV10 can choose the wrong magnetic order, or give one to a crystal that really has none."], "values": {"mean_charges_e": {"Cs": 0.86, "K": 0.84, "Mn": 1.32, "Br": -0.72}, "mean_basin_volumes_Å3": {"Cs": 39.5, "K": 21.1, "Mn": 15.4, "Br": 44.0}}, "structure": {"cell": {"a": 14.931, "b": 13.042, "c": 7.756, "beta": 105.31}, "sites": [["Cs", "4e", 0, 0.1856, 0.25], ["K", "4e", 0, 0.6102, 0.25], ["Mn", "8f", 0.2169, 0.0903, 0.7514], ["Br", "8f", 0.1123, 0.4178, 0.1581], ["Br", "8f", 0.1376, 0.0337, -0.005], ["Br", "8f", 0.1649, 0.2663, 0.6612]], "relaxed_in": "r²SCAN+U+rVV10 (U = 1.7 eV on Mn)", "starting_structure": "a calculated one from the Alexandria database"}, "ground_state": {"method": "r²SCAN+U+rVV10", "program": "our DFT code", "energy_above_hull_meV_per_atom": 88, "magnetic_order": "antiferromagnetic"}, "notes_on_the_results": {"notes": ["The basins leave out 2% of the cell, where the density is under 0.001 electrons per bohr³."]}, "run_times": {"this_property": ["Our DFT code, r²SCAN+U+rVV10 single point with Bader charges (20 atoms, 60 k-points, spin-polarised): 2.0 min on 16 vCPUs (Intel Xeon)."]}}